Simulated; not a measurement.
{"formula": "Mn2PdCuSb2", "space_group": "R3m", "property": "relaxed structure and formation energy", "method": {"name": "r²SCAN", "program": "dft", "known_error": "On magnetic metals in our tests, it missed measured formation enthalpies by 0.08 eV per atom and volumes by 2% on average. Its competing phases and elements may have used any of our builds. Put on one zero, their energies agreed within 0.13 meV per atom in nine of ten, but about one magnetic run in fifty ended in another state."}, "notes": ["A learned potential took the relaxation's first steps, and DFT finished it. No distortion of lower symmetry was looked for, except any that an order of spins or orbitals brings, so the crystal may be unstable against one.", "The values with spin–orbit coupling rest on a further run, with no atom moved and the spins started along c. All the others leave it out.", "The hull is built from a list of measured and predicted phases of these elements, in the same method. Most of those were relaxed by a learned potential and then loosely by DFT, which in a few left the potential's cell as it was.", "In our tests the cohesive energies of 22 transition metals missed by 0.4 eV per atom on average, and a compound carries its elements' errors in proportion.", "The states at the Fermi level are averaged over about 0.1 eV.", "A label such as Mn1 counts that element's sites, in the structure's order.", "Our list of phases has no other structure of this formula, so none was compared.", "The relaxed crystal is itself among the listed phases, one from the Materials Project.", "r²SCAN can give a metal moments that are too large, or that the real one lacks, and can choose the wrong order.", "r²SCAN's large moments on Mn made several metals' volumes over 5% too large in our tests."], "values": {"formation_energy_eV_per_atom": -0.315, "energy_above_hull_meV_per_atom": 3, "cohesive_energy_eV_per_atom": 3.57, "band_gap_eV": 0.0, "states_at_fermi_level_per_eV_per_atom": 0.19, "unenhanced_sommerfeld_coefficient_mJ_per_K2_per_mol_of_atoms": 0.45, "density_g_per_cm3": 7.45, "volume_Å3_per_atom": 19.44, "magnetic_order": "ferromagnetic", "kind_of_order_is_decided_in_this_method": true, "net_moment_μB_per_formula_unit": 9.05, "formation_energy_with_spin_orbit_eV_per_atom": -0.311, "band_gap_with_spin_orbit_eV": 0.0, "states_at_fermi_level_with_spin_orbit_per_eV_per_atom": 0.19, "dimensions_of_bonding": 3, "is_polar": true, "nearest_neighbours_Å": {"Cu–Sb": 2.62, "Mn–Cu": 2.66, "Mn–Pd": 2.66}, "neighbours": {"Mn1": "3 Pd at 2.66 Å, 1 Cu at 2.67 Å and 6 Sb (3 at 3.09 and 3 at 3.11 Å)", "Mn2": "3 Cu at 2.66 Å, 1 Pd at 2.67 Å and 6 Sb (3 at 3.05 and 3 at 3.06 Å)", "Pd": "4 Mn (3 at 2.66 and 1 at 2.67 Å) and 4 Sb (3 at 2.68 and 1 at 2.70 Å)", "Cu": "4 Sb (1 at 2.62 and 3 at 2.65 Å) and 4 Mn (3 at 2.66 and 1 at 2.67 Å)", "Sb1": "1 Cu at 2.62 Å, 3 Pd at 2.68 Å and 6 Mn (3 at 3.05 and 3 at 3.11 Å)", "Sb2": "3 Cu at 2.65 Å, 1 Pd at 2.70 Å and 6 Mn (3 at 3.06 and 3 at 3.09 Å)"}, "lowest_mixture_of_other_formulas": [{"formula": "MnPdSb", "space_group": "F-43m", "share_of_atoms": 0.5, "formation_energy_eV_per_atom": -0.478}, {"formula": "MnSb", "space_group": "P6_3/mmc", "share_of_atoms": 0.333, "formation_energy_eV_per_atom": -0.235, "structure_is_from": "the Materials Project"}, {"formula": "Cu", "share_of_atoms": 0.167}], "energy_above_that_mixture_meV_per_atom": 3}, "structure": {"cell": {"a": 4.346, "c": 21.388}, "sites": [["Mn", "3a", 0, 0, 0], ["Mn", "3a", 0, 0, 0.5], ["Pd", "3a", 0, 0, 0.6249], ["Cu", "3a", 0, 0, 0.1248], ["Sb", "3a", 0, 0, 0.2474], ["Sb", "3a", 0, 0, 0.7513]], "relaxed_in": "r²SCAN", "before_relaxation": {"source": "a calculated one from the Alexandria database", "space_group": "R3m", "cell": {"a": 4.367, "c": 21.405}, "sites": [["Mn", "3a", 0, 0, 0], ["Mn", "3a", 0, 0, 0.4992], ["Pd", "3a", 0, 0, 0.6247], ["Cu", "3a", 0, 0, 0.1245], ["Sb", "3a", 0, 0, 0.2475], ["Sb", "3a", 0, 0, 0.7512]]}}, "notes_on_the_results": {"notes": ["The formation energy is relative to antiferromagnetic δ-Mn (lower in r²SCAN than its usual form), fcc Pd (ferromagnetic in r²SCAN, unlike the real metal; the moments lower that metal by about 10 meV per Pd atom), fcc Cu and rhombohedral Sb."]}, "run_times": {"relaxation_and_ground_state": ["The learned potential PET-OMat, first guess at the structure, which DFT may not use (6 atoms): 8 s on 4 vCPUs (AMD EPYC).", "r²SCAN single point, 6 runs (spin-polarised): from 13 s (6 atoms, 108 k-points) to 72 s (6 atoms, 864 k-points) on 4 vCPUs (Intel Xeon), summing to 3.8 min.", "r²SCAN single point, 6 runs (spin-polarised): from 9 s (12 atoms, 128 k-points, light settings) to 30 s (12 atoms, 384 k-points) on 16 vCPUs, summing to 1.7 min.", "r²SCAN relaxation, 2 runs (spin-polarised, 5 steps): 12 s (6 atoms, 392 k-points) and 90 s (12 atoms, 168 k-points) on 16 vCPUs (Intel Xeon).", "r²SCAN single point with band energies (6 atoms, 864 k-points, bands at 229 k-points, spin-polarised): 44 s on 16 vCPUs (Intel Xeon).", "r²SCAN single point with band energies, 2 runs (6 atoms, 864 k-points, spin-polarised): 51 s (bands at 34 k-points) and 53 s (bands at 36 k-points) on 4 vCPUs (Intel Xeon).", "r²SCAN single point with density of states (6 atoms, 196 k-points, 1,568-point k-mesh for the density of states, spin-polarised): 10 s on 16 vCPUs (AMD EPYC).", "r²SCAN+SOC single point with density of states (6 atoms, 196 k-points, 1,568-point k-mesh for the density of states): 23 s on 16 vCPUs (AMD EPYC).", "Together these used 98 vCPU-minutes."]}}